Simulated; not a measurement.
{"formula": "Ni5SnB", "space_group": "P4/mmm", "property": "optical response and colour of a metal", "method": {"name": "r²SCAN", "program": "dft", "known_error": "In our tests on 21 metals, its reflectance near 633 nm missed the measured one by 4 percentage points in the median, but by 19 to 28 in copper, TiN and AuAl₂, and in an earlier test by 38 in VN."}, "notes": ["The spectrum is that of independent particles, without local fields or spin–orbit coupling. The free electrons' damping isn't calculated, but taken as 0.1 eV. The transitions between bands are smeared by 0.1 eV, and their lifetimes, which would smooth peaks and dips, are left out.", "A reflectance is a flat surface's at normal incidence, and the colour is that of its mirror reflection in daylight. They and ε are means over polarisations. The film is free-standing and has that mean ε, and the sunlight is AM1.5G. The sphere is far smaller than the wavelength, and a value for a range is a mean over photon energy.", "These are the figures of the magnetic order that is given, and can change much with that order. The plasma energy and colour can be far off if the moments are false.", "The lowest plasmon is taken as the first energy at which ε₁ rises through zero with an ε₂ under 2, or under 5 if that zero is sharp. The strongest peak of energy loss can lie far higher. Over 8 eV ε₁ often grazes zero, so the plasmon can be many eV wide, and another zero could have counted. Its energy hasn't been tested against measurement."], "caution": "The crystal's structure or ground state is in some doubt; see the notes after the results.", "structure": {"cell": {"a": 3.543, "c": 6.225}, "sites": [["Ni", "1a", 0, 0, 0], ["Ni", "4i", 0, 0.5, 0.3121], ["Sn", "1c", 0.5, 0.5, 0], ["B", "1b", 0, 0, 0.5]], "relaxed_in": "r²SCAN", "starting_structure": "a calculated one from the Alexandria database"}, "values": {"unscreened_plasma_energy_of_free_electrons_eV": 3.63, "polarisation_of_plasmon_and_onset": "none, as they are those of the mean ε", "lowest_plasmon_eV": 16.7, "interband_onset_eV": null, "reflectance_percent": {"450 nm": 57, "550 nm": 61, "633 nm": 60, "650 nm": 59}, "permittivity_at_633_nm": {"ε1": -2.2, "ε2": 26}, "interband_ε2": {"0.5 eV": 54, "0.75 eV": 58, "1 eV": 46, "1.25 eV": 37, "1.5 eV": 29, "2 eV": 26, "3 eV": 9.7, "5 eV": 7.1}, "plasmonic_quality_−ε1/ε2_at_633_nm": 0.08, "colour_CIELAB": {"L*": 82, "a*": -2, "b*": 3, "C*": 4}, "sunlight_absorbed_by_an_opaque_piece_percent": 38, "daylight_through_a_10_nm_film_percent": 19, "width_of_hyperbolic_range_eV": 0.0, "absorption_of_a_small_sphere_in_water_um2_per_um3": {"400 to 700 nm": 17, "700 to 1350 nm": 4.4}, "mean_interband_ε2_from_800_to_2500_nm": 45}, "ground_state": {"method": "r²SCAN", "program": "dft", "energy_above_hull_meV_per_atom": 97, "magnetic_order": "ferromagnetic", "kind_of_order_is_decided_in_this_method": false}, "notes_on_the_results": {"notes": ["The free electrons' plasma energy is 3.63 eV (3.6 across c and 3.7 along c). The mean ε₁ first rises through zero at 0.54 eV, but with an ε₂ of 62 that is too damped to count as a plasmon. The lowest zero that is sharp, or has little loss, is the plasmon at 16.70 eV.", "The mean ε₂ of the transitions between bands is already over 1 at 0.3 eV, the lowest energy that is looked at, so no onset is given. A clear window, in which it stays under 1 just above the plasmon, is looked for only where the plasmon lies under 5 eV.", "At 633 nm, by axis, ε is 0.52 + 28i across c and −7.6 + 21i along c. Depending on the polarisation, it reflects 59% across c and 62% along c, a contrast of 4 points by the unrounded values.", "The absorption of a small sphere of it in water has no strong, clear peak between 0.5 and 5 eV, but rises to 60 μm² per μm³ by 5 eV. The sphere's plasmon needs ε₁ near −3.5 and a small ε₂.", "From 3.57 eV to 4.68 eV, ε₁ is negative for one polarisation and positive for another, and that is the widest of several such stretches. But to count as hyperbolic it has to be larger in size than ε₂ in both, and no such range is 0.05 eV wide. Within that stretch it comes nearest at 3.84 eV, where ε is 0.97 + 8.3i across c and −1.9 + 12i along c.", "The remaining notes are on the crystal's structure and ground state.", "The magnetic order is undecided, since the lowest states are too close to rank with confidence. DFT often gives a metal weak moments that the real one lacks, so this one's may not be real."]}, "run_times": {"this_property": ["r²SCAN single point with independent-particle optics (7 atoms, 1,152 k-points, 107 bands, k·p interpolation between the k-points, spin-polarised): 4.0 min on 4 vCPUs (Intel Xeon)."]}}